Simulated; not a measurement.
{"formula": "Ca2MgPd4P3", "space_group": "P-4m2", "property": "relaxed structure and formation energy", "method": {"name": "r²SCAN", "program": "dft", "known_error": "On compounds other than oxides and halides in our tests, it missed measured formation enthalpies by 0.06 eV per atom and volumes by 1.6% on average. Its competing phases and elements may have used any of our builds. Put on one zero, their energies agreed within 0.13 meV per atom in nine of ten, but about one magnetic run in fifty ended in another state."}, "notes": ["A learned potential took the relaxation's first steps, and DFT finished it. No distortion of lower symmetry was looked for, except any that an order of spins or orbitals brings, so the crystal may be unstable against one.", "The hull is built from a list of measured and predicted phases of these elements, in the same method. Most of those were relaxed by a learned potential and then loosely by DFT, which in a few left the potential's cell as it was.", "In our tests the cohesive energies of 22 transition metals missed by 0.4 eV per atom on average, and a compound carries its elements' errors in proportion.", "The states at the Fermi level are averaged over about 0.1 eV.", "A label such as Pd1 counts that element's sites, in the structure's order.", "Our list of phases has no other structure of this formula, so none was compared."], "structure": {"cell": {"a": 4.059, "c": 10.651}, "sites": [["Ca", "2g", 0, 0.5, 0.2663], ["Mg", "1a", 0, 0, 0], ["Pd", "1c", 0.5, 0.5, 0.5], ["Pd", "1d", 0, 0, 0.5], ["Pd", "2g", 0, 0.5, 0.8509], ["P", "1b", 0.5, 0.5, 0], ["P", "2g", 0, 0.5, 0.6326]], "relaxed_in": "r²SCAN", "before_relaxation": {"source": "a calculated one from the Alexandria database", "space_group": "P-4m2", "cell": {"a": 4.102, "c": 10.627}, "sites": [["Ca", "2g", 0, 0.5, 0.2656], ["Mg", "1a", 0, 0, 0], ["Pd", "1c", 0.5, 0.5, 0.5], ["Pd", "1d", 0, 0, 0.5], ["Pd", "2g", 0, 0.5, 0.8515], ["P", "1b", 0.5, 0.5, 0], ["P", "2g", 0, 0.5, 0.631]]}}, "values": {"formation_energy_eV_per_atom": -0.872, "energy_above_hull_meV_per_atom": 113, "cohesive_energy_eV_per_atom": 4.12, "band_gap_eV": 0.0, "states_at_fermi_level_per_eV_per_atom": 0.48, "unenhanced_sommerfeld_coefficient_mJ_per_K2_per_mol_of_atoms": 1.13, "density_g_per_cm3": 5.9, "volume_Å3_per_atom": 17.55, "magnetic_order": "none", "dimensions_of_bonding": 3, "is_polar": false, "nearest_neighbours_Å": {"Pd–P": 2.32, "Mg–Pd": 2.58, "Ca–P": 3.07}, "neighbours": {"Ca": "6 P (4 at 3.07 and 2 at 3.49 Å), 8 Pd (4 at 3.13 and 4 at 3.21 Å) and 2 Mg at 3.49 Å [1 more P at 3.90 Å]", "Mg": "4 Pd at 2.58 Å and 4 P at 2.87 Å", "Pd1 and Pd2": "4 P at 2.47 Å, 4 Pd at 2.87 Å and 4 Ca at 3.21 Å [PdP₄ tetrahedron]", "Pd3": "3 P (1 at 2.32 and 2 at 2.58 Å) and 2 Mg at 2.58 Å [PdP₃, flat, with angles of 104 and 128°]", "P1": "4 Pd at 2.58 Å, 4 Mg at 2.87 Å and 4 Ca at 3.49 Å [distorted PPd₄Mg₄Ca₄ cuboctahedron]", "P2": "5 Pd (1 at 2.32 and 4 at 2.47 Å) and 4 Ca at 3.07 Å"}, "lowest_mixture_of_other_formulas": [{"formula": "CaMgPd5P2", "space_group": "P4/mmm", "share_of_atoms": 0.386, "formation_energy_eV_per_atom": -0.848, "structure_is_by_analogy": true}, {"formula": "Ca2Pd4P3", "space_group": "I-4m2", "share_of_atoms": 0.257, "formation_energy_eV_per_atom": -0.978, "structure_is_by_analogy": true}, {"formula": "CaPdP", "space_group": "Pmc2_1", "share_of_atoms": 0.214, "formation_energy_eV_per_atom": -1.133, "structure_is_by_analogy": true}, {"formula": "CaMg2P2", "space_group": "P-3m1", "share_of_atoms": 0.143, "formation_energy_eV_per_atom": -1.145, "structure_is_by_analogy": true}], "energy_above_that_mixture_meV_per_atom": 113}, "notes_on_the_results": {"notes": ["Through its 6 P, Ca shares faces with 2 Ca, edges with 2 Ca, 2 Mg and 9 Pd, and corners with 8 Ca (Ca–P–Ca 131 to 139°), 4 Mg and 10 Pd. Through its 4 P, Mg shares edges with 4 Ca, 4 Mg and 4 Pd, and corners with 8 Ca, 4 Mg (Mg–P–Mg 180°) and 8 Pd. Through their 4 P, Pd1 and Pd2 each share edges with 4 Ca and 4 Pd, and corners with 8 Ca and 8 Pd (Pd–P–Pd 110 to 125°). Through its 3 P, Pd3 shares edges with 5 Ca and 2 Mg, and corners with 2 Ca, 4 Mg and 10 Pd (Pd–P–Pd 104 to 125°).", "The formation energy is relative to fcc Ca, hcp Mg, fcc Pd (ferromagnetic in r²SCAN, unlike the real metal; the moments lower that metal by about 10 meV per Pd atom) and black P (measured enthalpies usually start from red P or else from white P, which lies higher).", "No lower state came from starting with parallel or opposed spins."]}, "run_times": {"relaxation_and_ground_state": ["The learned potential PET-MAD, first guess at the structure, which DFT may not use (10 atoms): 12 s on 4 vCPUs (Intel Xeon).", "r²SCAN single point, 10 runs: from 11 s (10 atoms, 196 k-points, light settings) to 1.8 min (20 atoms, 98 k-points, spin-polarised, light settings) on 4 vCPUs (Intel Xeon), summing to 5.2 min.", "r²SCAN single point, 2 runs (20 atoms, spin-polarised, light settings): 28 s (108 k-points) and 60 s (128 k-points) on 16 vCPUs (Intel Xeon).", "r²SCAN relaxation (10 atoms, 256 k-points, 5 steps): 14 s on 16 vCPUs (Intel Xeon).", "r²SCAN single point with band energies (10 atoms, 256 k-points, bands at 126 k-points): 7 s on 16 vCPUs (AMD EPYC).", "Together these used 51 vCPU-minutes."]}}